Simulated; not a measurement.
{"formula": "MnPd6Ag", "space_group": "P4/mmm", "property": "plasma frequency and Fermi velocity", "method": {"name": "r²SCAN", "program": "The DFT code and BoltzTraP2 26.3.1", "known_error": "In our tests on 28 metals, its plasma frequencies missed the measured ones by 13% in the median and were mostly too high, most of all in the magnets Fe and FeSn, at 1.7 and 2.6 times the measured."}, "notes": ["BoltzTraP2 interpolated the bands from 10008 irreducible k-points. The sums over the Fermi surface are at 300 K, without spin–orbit coupling. The plasma frequency is Drude's, unscreened. All electrons are taken to have one mean free path λ, which isn't calculated. Correlations that make electrons heavier are left out.", "These are the figures of the magnetic order that is given, and can change much with that order.", "The remaining notes are on the crystal's structure and ground state.", "r²SCAN can give a metal moments that are too large, or that the real one lacks, and can choose the wrong order."], "structure": {"cell": {"a": 3.924, "c": 7.88}, "sites": [["Mn", "1a", 0, 0, 0], ["Pd", "1c", 0.5, 0.5, 0], ["Pd", "1d", 0.5, 0.5, 0.5], ["Pd", "4i", 0, 0.5, 0.2438], ["Ag", "1b", 0, 0, 0.5]], "relaxed_in": "r²SCAN", "starting_structure": "a calculated one from the Alexandria database"}, "values": {"plasma_frequency_eV": 4.62, "rms_fermi_velocity_1e5_m_per_s": 3.69, "resistivity_times_mean_free_path_1e-16_ohm_m2": 11.1, "lowest_plasma_frequency_eV": 4.12, "highest_plasma_frequency_eV": 4.85, "resistivity_times_mean_free_path_along_best_axis_1e-16_ohm_m2": 10.2, "resistivity_times_mean_free_path_along_worst_axis_1e-16_ohm_m2": 13.4}, "ground_state": {"method": "r²SCAN", "program": "dft", "energy_above_hull_meV_per_atom": 14, "magnetic_order": "antiferromagnetic"}, "notes_on_the_results": {"notes": ["The plasma frequency is 4.85 eV in the ab plane and 4.12 along c, with a root mean square of 4.62. On their own k-mesh, these sums have 0.91 states per eV and atom at the Fermi level.", "The resistivity times λ is 10.2 × 10⁻¹⁶ Ω m² in the ab plane and 13.4 along c, with a harmonic mean of 11.1."]}, "run_times": {"this_property": ["r²SCAN single point with band energies, 73 runs (16 atoms, 392 k-points, spin-polarised): from 30 s (bands at 44 k-points) to 94 s (bands at 276 k-points) on 16 vCPUs (AMD EPYC), summing to 83 min.", "BoltzTraP2, band interpolation and Boltzmann transport, 5 runs (16 atoms): from 8 s (24 bands, 44 irreducible k-points) to 25 s (24 bands, 1,377 irreducible k-points) on 4 vCPUs (AMD EPYC), summing to 72 s.", "BoltzTraP2, band interpolation and Boltzmann transport, 2 runs (16 atoms, 24 bands): 79 s (3,750 irreducible k-points) and 11 min (10,008 irreducible k-points) on 32 vCPUs.", "Together these used 29 vCPU-hours."]}}